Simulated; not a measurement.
{"formula": "BeGeN2", "space_group": "Pna2_1", "property": "point defect", "of": {"defect": "N on Ge's site"}, "method": {"name": "HSE06 supercell at one k-point, with the atoms held where r²SCAN left them after a search in PBEsol, and corrected for its size", "program": "VASP 6.6.1, with our DFT code for the band gap and the permittivities, and pydefect 0.10.1 for the correction", "known_error": "This sort of defect wasn't checked systematically, but donors' levels deeper than 0.1 eV were 0.3 eV from measured ones on average, and anion vacancies' 0.5 eV."}, "notes": ["Charges from +1 to −3 were calculated, in a supercell of 128 atoms whose images lie 11.3 Å apart. There, at one mean-value k-point, away from Γ, VASP relaxed 17 defect structures with PBEsol, and then, with r²SCAN, the best at each charge that the defect held. A relaxation stops, often at its first step in the second functional, once it is predicted to gain under 4 meV more in the first or 8 meV in the second, and that gain is counted. One that runs out of steps may have up to 50 meV left. The size correction (after Kumagai and Oba) uses a static permittivity of 8.6 to 9.8 by axis.", "Only the nearest neighbours are listed, so longer bonds may be left out.", "The remaining notes are on the crystal's structure and ground state.", "The gap in r²SCAN is typically 20 to 30% too narrow, by our tests."], "caution": "Some of these results are doubtful; see the notes after them.", "structure": {"cell": {"a": 5.144, "b": 5.906, "c": 4.838}, "sites": [["Be", "4a", 0.0803, 0.1251, 0], ["Ge", "4a", 0.09, 0.6246, -0.0002], ["N", "4a", 0.0739, 0.1171, 0.366], ["N", "4a", 0.0892, 0.6326, 0.3856]], "relaxed_in": "r²SCAN", "starting_structure": "a calculated one from the Materials Project"}, "values": {"host_band_gap_eV": 5.03, "stable_charges": null, "transition_levels": [{"charges": "+1/0", "above_valence_band_eV": 1.95, "below_conduction_band_eV": 3.08}, {"charges": "0/-1", "above_valence_band_eV": 2.82, "below_conduction_band_eV": 2.21}, {"charges": "-1/-2", "above_valence_band_eV": null, "below_conduction_band_eV": null}, {"charges": "-2/-3", "above_valence_band_eV": null, "below_conduction_band_eV": null}]}, "ground_state": {"method": "r²SCAN", "program": "our DFT code", "energy_above_hull_meV_per_atom": 0, "magnetic_order": "none"}, "notes_on_the_results": {"notes": ["VASP then ran HSE06 on five of the defect's structures and on the perfect cell, with the atoms held. Those are the states that were stable in r²SCAN or might become so, and the hybrid hasn't tested any other charge. The valence-band top is the perfect cell's highest level, moved by r²SCAN's step from its k-point to the true top, and the gap of 5.0 eV is HSE06's by our DFT code.", "The study in r²SCAN has these doubts. A separate search, for the crystal's doping limits, found this defect lower, with a formation energy at the valence-band top of 22.21 eV at a charge of −4 and 26.93 eV at −5. So which charges are stable isn't settled, nor is any level or energy that this undercuts. The hybrid ran only on its structures, so a level beside a charge of −2, −3, −4 and −5 isn't settled here either.", "As the Fermi level rises through the gap, the defect's charge seems to go from +1 to 0, then −1, then −2, then −3. (+1/0) lies 1.95 eV above the valence-band top and 3.08 eV below the conduction-band bottom. (0/−1) lies 2.82 eV above the valence-band top and 2.21 eV below the conduction-band bottom. (−1/−2) isn't settled, and came out 3.54 eV above the valence-band top and 1.48 eV below the conduction-band bottom. (−2/−3) isn't settled, and came out 4.44 eV above the valence-band top and 0.59 eV below the conduction-band bottom.", "Counting from the valence-band top, the study from r²SCAN's energies, in the same gap, has (+1/0) at 1.86 eV; (0/−1) at 2.95 eV; (−1/−2) at 3.41 eV; (−2/−3) at 4.44 eV. Not all of that study's levels are settled.", "At a charge of +1, it has 4 N at 1.52 to 1.58 Å, where Ge had 4 N at 1.86 Å. At a charge of 0, with one unpaired electron and 81% of the atoms' spin on two N, it has 3 N at 1.47 to 1.49 Å, where Ge had 4 N at 1.86 Å (of which 1 N is now 2.34 Å away), and lies 0.3 Å off the site. At a charge of −1, it has 3 N at 1.44 to 1.51 Å, where Ge had 4 N at 1.86 Å (of which 1 N is now 2.58 Å away), and lies 0.4 Å off the site. At a charge of −2, with one unpaired electron and 69% of the atoms' spin on one N, it has 2 N at 1.48 Å, where Ge had 4 N at 1.86 Å (of which 2 N are now 2.48 to 2.58 Å away), and lies 0.4 Å off the site. At a charge of −3, it has 2 N at 1.51 to 1.63 Å, where Ge had 4 N at 1.86 Å (of which 2 N are now 2.56 to 2.86 Å away), and lies 0.8 Å off the site.", "HSE06 often makes so wide a gap too narrow, by a few tenths of an eV or, in the widest, by over 2 eV, so levels may lie further from one edge or both than is given, and one just inside the true gap may be missed."]}, "run_times": {"this_property": ["Our DFT code, r²SCAN single point (16 atoms, 72 k-points): 6 s on 4 vCPUs (AMD EPYC).", "Our DFT code, HSE06 single point (16 atoms, 36 k-points): 20 s on 16 vCPUs (AMD EPYC).", "Our DFT code, r²SCAN single point with band energies (16 atoms, 128 k-points, bands at 4 k-points): 9 s on 4 vCPUs (AMD EPYC).", "Our DFT code, r²SCAN DFPT Γ-point phonons, permittivity and Born charges with their ground state (16 atoms, 72 k-points, further k-points of its own for the field's response): 29 s on 16 vCPUs (AMD EPYC).", "pydefect, finite-size charge corrections, 22 runs: 2 to 4 s each on 4 vCPUs (AMD EPYC), summing to 60 s.", "Its runs, timed or not, include those on the perfect crystal, and the semilocal search for the defect's structures."]}}